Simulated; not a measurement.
{"formula": "YRuRh2B", "space_group": "P4/mmm", "property": "Mössbauer parameters", "of": {"nucleus": "99Ru"}, "method": {"name": "r²SCAN", "program": "dft", "known_error": "In our tests its isomer shifts missed 11 measured ones by 0.06 mm/s on average, of a range of 1.9."}, "notes": ["The parameters are for atoms at rest. Velocities are for the γ ray of 89.4 keV. The coupling is eQVzz, for the excited level's tabulated quadrupole moment Q of +231 mb (Stone, IAEA, INDC(NDS)-0833, 2021).", "The isomer shift is against Ru metal, from the density at the nucleus by a straight line that is fitted to the measured shifts of 11 sites. Four of those are complex ions, which we calculated in salts of our own choice. We haven't compared this nucleus's calculated couplings with measured ones."], "values": {"sites": {"Ru": {"isomer_shift_mm_per_s": -0.34, "quadrupole_coupling_mm_per_s": -0.7, "Vzz_1e21_V_per_m2": -9.08, "asymmetry": 0, "Vzz_axis": "along c (towards a neighbouring B)"}}}, "structure": {"cell": {"a": 4.159, "c": 4.205}, "sites": [["Y", "1a", 0, 0, 0], ["Ru", "1c", 0.5, 0.5, 0], ["Rh", "2e", 0, 0.5, 0.5], ["B", "1d", 0.5, 0.5, 0.5]], "relaxed_in": "r²SCAN", "starting_structure": "a calculated one from the Alexandria database"}, "ground_state": {"method": "r²SCAN", "program": "dft", "energy_above_hull_meV_per_atom": 46, "magnetic_order": "none"}, "notes_on_the_results": {"notes": ["By Löwdin's projections, Ru's d orbitals hold 7.36 electrons, and dxy + dx²−y² − (dxz + dyz)/2 − dz² is +0.32, with z along the axis of Vzz. These counts move charge from anions to cations, so they compare only between sites with like neighbours, and to about 0.03 electron. A positive imbalance makes Vzz more positive, but uneven p orbitals, which aren't counted, often outweigh it."]}, "run_times": {"this_property": ["r²SCAN single point with electric field gradients, 2 runs (5 atoms): 25 s (2,420 k-points) and 41 s (5,200 k-points) on 4 vCPUs (Intel Xeon).", "r²SCAN single point (5 atoms, 1,152 k-points): 15 s on 4 vCPUs (Intel Xeon).", "Together these used 5.4 vCPU-minutes."]}}